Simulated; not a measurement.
{"formula": "BaCdAs2O7", "space_group": "P-1", "property": "orbital make-up of the electronic states", "method": {"name": "r²SCAN, with Löwdin's projections of the states", "program": "our DFT code", "known_error": "In our tests on 61 crystals, our DFT code and VASP agreed within 0.05 eV on a centre and 1 point on a share nine times in ten, but another choice of orbitals often changes a share by 10 to 60% of itself, and typically moves a centre by 0.1 eV, or by 0.3 for an early metal's d and 0.7 for a metal's p."}, "notes": ["Our DFT code projects the states on free atoms' orbitals, made orthogonal by Löwdin's method, and our own script averages over energy, so counts and shares are approximate.", "A shell's centre is the mean energy of the middle 80% of its filled states, over all its element's atoms, and its marks are the means around their 10% and 90% points. Its count includes its share of the bonds, so a formally empty shell has one too.", "What a shell has below the lowest energy that is counted, as in the 2s bands of N, O and F, is left out, so its count can be short.", "In our tests against measurement (in arXiv:1505.05245 and arXiv:2007.11150), r²SCAN put the d states of Zn and Cd 1.6 to 3.2 eV too high.", "Energies are from the valence-band top, and states are counted down to −12 eV, or −17 for Ba 5p, Cd 4d and As 4s. A shell may have gaps between its marks, so its centre is a mean and needn't be a level. Weight in a distant band can pull a mark far out, and the centre too.", "The shares of the highest filled and the lowest empty state are means over any states that are degenerate with them. Those within 0.3 eV can differ, since a flatter band nearby can outweigh that state.", "The empty d shell of Ba is projected on for the shares, and not for the counts.", "The d shell of Ba is wide enough to take in part of the neighbours' states, so its weight in the filled states can be too high.", "These states are calculated without spin–orbit coupling, which would split Ba 5p.", "The remaining notes are on the crystal's structure and ground state.", "The gap in r²SCAN is typically 20 to 30% too narrow, by our tests."], "caution": "Some of these results are doubtful; see the notes after them.", "values": {"filled_shells": {"Ba 5p": {"electrons_per_atom": 5.9, "centre_eV": -9.89, "lower_mark_eV": -10.1, "upper_mark_eV": -8.5}, "Cd 4d": {"electrons_per_atom": 9.9, "centre_eV": -5.82, "lower_mark_eV": -6.4, "upper_mark_eV": -4.0}, "As 4s": {"electrons_per_atom": 0.5, "centre_eV": -8.2, "lower_mark_eV": -9.7, "upper_mark_eV": -5.7}, "As 4p": {"electrons_per_atom": 1.2, "centre_eV": -4.4, "lower_mark_eV": -7.1, "upper_mark_eV": -2.3}, "O 2p": {"electrons_per_atom": 5.1, "centre_eV": -2.11, "lower_mark_eV": -5.9, "upper_mark_eV": -0.4}}, "shares_within_0.3_eV_of_the_valence_band_top_percent": {"O 2p": 92, "Cd 4d": 6, "the rest": 2}, "shares_within_0.3_eV_of_the_conduction_band_bottom_percent": {"O 2p": 16, "As 4s": 14, "As 4p": 1, "the rest": 69}, "shares_of_the_highest_filled_state_percent": {"O 2p": 89, "Cd 4d": 9, "the rest": 2}, "shares_of_the_lowest_empty_state_percent": {"As 4s": 13, "O 2p": 13, "As 4p": 1, "the rest": 72}}, "structure": {"cell": {"a": 5.832, "b": 7.311, "c": 7.751, "alpha": 100.27, "beta": 90.7, "gamma": 97.48}, "sites": [["Ba", "2i", 0.1994, 0.2748, 0.4309], ["Cd", "2i", 0.1862, 0.1647, 0.8979], ["As", "2i", 0.2898, 0.6691, 0.8994], ["As", "2i", 0.3152, 0.777, 0.3144], ["O", "2i", 0.0922, 0.819, 0.891], ["O", "2i", 0.0955, 0.9048, 0.3174], ["O", "2i", 0.2146, 0.4569, 0.7796], ["O", "2i", 0.2841, 0.6161, 0.1138], ["O", "2i", 0.2877, 0.6459, 0.4697], ["O", "2i", 0.4223, 0.098, 0.6757], ["O", "2i", 0.4416, 0.2284, 0.1249]], "relaxed_in": "r²SCAN", "starting_structure": "a calculated one from the Materials Project"}, "ground_state": {"method": "r²SCAN", "program": "our DFT code", "energy_above_hull_meV_per_atom": 0, "magnetic_order": "none"}, "notes_on_the_results": {"notes": ["The highest energy at which Ba 5p holds most of the states is −9.74 eV, and the next band begins 0.45 eV above that.", "The rest of the states lies in shells that aren't named, such as most elements' outer s, or in no orbital, as between the atoms. At the conduction-band bottom it is so large that the named shells are a poor description. Most metals' empty p shells aren't projected on, so their neighbours' counts and shares take in part of that weight."]}, "run_times": {"this_property": ["Our DFT code, r²SCAN single point with density of states, 2 runs (22 atoms, 80 k-points, 640-point k-mesh for the density of states): 78 s to 1.7 min each on 16 vCPUs (AMD EPYC).", "Of these, the runs added for the analysis of the shells (methods run: r²SCAN) used 21 vCPU-minutes.", "Of these, the runs added for the analysis of the band edges (methods run: r²SCAN) used 27 vCPU-minutes.", "A calculation may also rest on runs that weren't added for it."]}}